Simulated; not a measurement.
{"formula": "Rb2Au3Tl", "space_group": "Pmma", "property": "Bader charges", "method": {"name": "r²SCAN, with Bader's analysis of the density", "program": "our DFT code", "known_error": "In our tests on over 100 crystals, our DFT code's and VASP's mean charges of an element differed by 0.01 e in the median, and by about 0.3 e at most, in perchlorates, where our DFT code's match a calculation with all the electrons."}, "notes": ["Sites are numbered by element in the order of the structure's list, and are given only where an element's atoms differ by 0.05 e or more.", "A Bader charge is not an oxidation state: in a salt it's usually smaller, and in an alloy it also counts how the atoms share the space.", "Our own script averages the atoms' charges, and gives any maximum of the density on a bond between two like atoms of a non-metal or metalloid to those atoms.", "Electrons between the atoms, as in an electride, count as an atom's unless the density has a maximum there.", "The values leave out spin–orbit coupling."], "values": {"mean_charges_e": {"Rb": 0.77, "Au": -0.5, "Tl": -0.05}, "charges_of_unlike_sites_e": {"Au1": -0.32, "Au2": -0.58}, "mean_basin_volumes_Å3": {"Rb": 27.4, "Au": 29.7, "Tl": 34.3}}, "structure": {"cell": {"a": 5.719, "b": 6.833, "c": 9.123}, "sites": [["Rb", "2e", 0.25, 0, 0.3709], ["Rb", "2f", 0.25, 0.5, 0.1317], ["Au", "2a", 0, 0, 0], ["Au", "4k", 0.25, 0.2087, 0.7849], ["Tl", "2f", 0.25, 0.5, 0.5736]], "relaxed_in": "r²SCAN", "starting_structure": "a measured one from the Crystallography Open Database"}, "ground_state": {"method": "r²SCAN", "program": "our DFT code", "energy_above_hull_meV_per_atom": 0, "magnetic_order": "none"}, "run_times": {"this_property": ["Our DFT code, r²SCAN single point with Bader charges (12 atoms, 240 k-points): 13 s on 16 vCPUs (AMD EPYC)."]}}